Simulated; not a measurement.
{"formula": "KNa2BN2", "space_group": "I4/mmm", "property": "Seebeck coefficient against doping and temperature", "of": {"carriers": "electrons"}, "method": {"name": "Boltzmann equation at a constant relaxation time, on r²SCAN's bands with spin–orbit coupling", "program": "The DFT code and BoltzTraP2 26.3.1", "known_error": "In our only tests with gaps over 1 eV in r²SCAN, on three oxides and TiCoSb, whose gaps reach 2.2 eV, it fell short of all 14 measured coefficients, typically by a third."}, "notes": ["BoltzTraP2 interpolated the bands from 161 k-points that symmetry leaves distinct, and misses further points near the edges by about 1 meV.", "Each mass is that of one parabolic band with as many electrons and the same conductivity or Seebeck coefficient.", "The values without an axis are for grains of all orientations side by side.", "While one sign of carrier conducts, the coefficient depends on how the relaxation time changes with energy, and not on its length. The second set of values has scattering in proportion to the density of states, which in doped crystals missed measurements by more, nearly always falling short, and sometimes had the wrong sign.", "The highest power factor is sought among the dopings of 10¹⁷ to 10²¹ per cm³ that give the coefficient the carriers' own sign, and leave the Fermi level within 0.5 eV of the gap.", "Doping only moves the Fermi level in the static crystal's bands, which is crude at 10²¹ per cm³. Phonon drag and polarons are left out, and whether the crystal can be so doped or so heated isn't calculated.", "The remaining notes are on the crystal's structure and ground state.", "The gap in r²SCAN is typically 20 to 30% too narrow, by our tests."], "caution": "Some of these results are doubtful; see the notes after them.", "structure": {"cell": {"a": 4.206, "c": 10.272}, "sites": [["K", "2a", 0, 0, 0], ["Na", "4d", 0, 0.5, 0.25], ["B", "2b", 0, 0, 0.5], ["N", "4e", 0, 0, 0.3691]], "relaxed_in": "r²SCAN", "starting_structure": "a calculated one from the Materials Project"}, "values": {"net_doping_per_cm3": [1e+18, 1e+19, 1e+20, 1e+21], "seebeck_coefficient_microvolt_per_K": {"300 K": [-390, -200, -62, null], "600 K": [-480, -285, -114, null], "900 K": [-534, -337, -155, null]}, "seebeck_coefficient_with_scattering_by_density_of_states_microvolt_per_K": {"300 K": [-341, -158, -39, null], "600 K": [-431, -238, -79, null], "900 K": [-483, -288, -113, null]}, "seebeck_coefficient_by_axis_microvolt_per_K": {"a": {"300 K": [-390, -200, -62, null], "600 K": [-480, -285, -114, null], "900 K": [-534, -337, -155, null]}, "c": {"300 K": [-390, -201, -62, null], "600 K": [-480, -285, -114, null], "900 K": [-534, -337, -155, null]}}, "conductivity_over_relaxation_time_1e18_per_ohm_m_s": {"300 K": [0.063, 0.62, 6.0, null], "600 K": [0.061, 0.61, 5.9, null], "900 K": [0.059, 0.59, 5.8, null]}, "conductivity_over_relaxation_time_by_axis_1e18_per_ohm_m_s": {"a": {"300 K": [0.07, 0.69, 6.6, null], "600 K": [0.068, 0.68, 6.5, null], "900 K": [0.066, 0.66, 6.4, null]}, "c": {"300 K": [0.049, 0.49, 4.7, null], "600 K": [0.048, 0.47, 4.6, null], "900 K": [0.046, 0.46, 4.5, null]}}, "fermi_level_above_the_conduction_band_bottom_eV": {"300 K": [-0.05, 0.02, 0.17, null], "600 K": [-0.16, -0.03, 0.15, null], "900 K": [-0.29, -0.1, 0.13, null]}, "conductivity_mass_in_electron_masses": {"300 K": [0.45, 0.45, 0.47, null], "600 K": [0.46, 0.46, 0.48, null], "900 K": [0.47, 0.48, 0.49, null]}, "seebeck_mass_in_electron_masses": {"300 K": [0.45, 0.45, 0.45, null], "600 K": [0.45, 0.45, 0.46, null], "900 K": [0.46, 0.46, 0.46, null]}, "highest_power_factor_over_relaxation_time_1e10_W_per_m_K2_s": {"300 K": 2.8, "600 K": 7.8, "900 K": 14}, "doping_at_that_power_factor_per_cm3": {"300 K": 3e+19, "600 K": 7e+19, "900 K": 1e+20}, "seebeck_coefficient_at_that_power_factor_microvolt_per_K": {"300 K": -130, "600 K": -134, "900 K": -135}, "gap_of_these_bands_eV": 2.46}, "ground_state": {"method": "r²SCAN", "program": "dft", "energy_above_hull_meV_per_atom": 0, "magnetic_order": "none"}, "notes_on_the_results": {"notes": ["The bands have a gap of 2.46 eV, against a gap of 2.46 eV without spin–orbit coupling.", "Within 0.3 eV of their bottom, the conduction bands have minima at Γ (one valley).", "A null Seebeck coefficient at one doping is where the Fermi level would lie over 0.5 eV beyond the gap, which wasn't calculated."]}, "run_times": {"this_property": ["r²SCAN+SOC single point with band energies, 2 runs (6 atoms, 128 k-points): 13 s (bands at 20 k-points) and 18 s (bands at 48 k-points) on 4 vCPUs (Intel Xeon).", "r²SCAN+SOC single point with band energies (6 atoms, 128 k-points, bands at 133 k-points): 8 s on 16 vCPUs (Intel Xeon).", "BoltzTraP2, band interpolation and Boltzmann transport (6 atoms, 3 bands, 161 irreducible k-points): 5 s on 4 vCPUs (AMD EPYC).", "BoltzTraP2, band interpolation and search for valleys (6 atoms, 3 bands, 161 irreducible k-points): 3 s on 4 vCPUs (AMD EPYC).", "Together these used 4.7 vCPU-minutes."]}}